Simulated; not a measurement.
{"property": "capture of carriers at a defect's level", "host": "zinc-blende CdTe", "formula": "CdTe", "space_group": "F-43m", "defect": "Ru on a site of Cd", "symbol": "Ru_Cd", "level": "(+1/0)", "method": "Every value is calculated by DFT, and not measured, in our plane-wave PAW DFT code. Each is under its method's name: the screened hybrid HSE06; DD-r²SCAN, which is r²SCAN with a share of 1/ε∞ = 0.133 of unscreened exact exchange; the middle-range hybrid HISS; or plain r²SCAN, whose gap is too narrow. The cell has 216 sites, on r²SCAN's lattice, with one mean-value k-point and smooth cutoffs centred on 360 eV (HSE06 and HISS) and 540 eV (DD-r²SCAN and r²SCAN). The defect's runs and the band edges take large frozen cores for Cd and Te. Each charge's start came from a search of many sites, shapes and spins in r²SCAN and HSE06. HSE06 relaxed those starts. To find two states that a downhill path joins, one charge's structure is then given the other charge and relaxed. Each method relaxed both states at those spins, and followed each along the line through the minima, with closed shells kept unpolarised. Lower electronic states were searched for at both minima's structures, and not at the other points. The points take a looser SCF tolerance than the default, which moved a test's energy by under 0.2 meV. Where the carrier leaves its orbital on the defect, the difference of the two curves is extended as a straight line. Levels have Kumagai and Oba's correction (Phys. Rev. B 89, 195205), and count from that method's own band edges. The ions beyond the cell are added, as a second vibration that a point charge displaces, to the relaxation energies, Huang–Rhys factors, light, barriers and cross-sections. Cross-sections follow Alkauskas, Yan and Van de Walle (Phys. Rev. B 90, 075202), on each method's anharmonic curves. All take HSE06's electron–phonon coupling with the bands within 26 meV of the edge, uncorrected for the cell's charge, and a point charge's Sommerfeld factor at HSE06's harmonic mean mass. That analysis is by our own code. There is no spin–orbit coupling, dispersion term, vibrational entropy or narrowing of the gap by vibrations.", "lab_check": {"result": "This kind missed most of the marks that were set before it was compared with measurements. Only its levels passed. The figures are HSE06's, mostly for Si, Ge and GaN, and no gate oxide or silicon nitride was checked.", "levels": "Passed in HSE06 and DD-r²SCAN, and missed in the other two. 55 of 57 were found, and missed by 0.13 eV on average (10% of the gap), and by up to 0.67. DD-r²SCAN's missed by 0.13, HISS's by 0.18 and r²SCAN's by 0.28. Differences within a host missed by 0.14 eV, which is 90% of their mean size, though those over 0.2 eV had the right sign in 93% of pairs. The only three in oxides (Ga₂O₃ and ZnO) were all about 0.4 eV too shallow (34 to 71% of their depth). HSE06's gaps of GaN and AlN are 8% too narrow, and the other hybrids' 5 to 16% too wide. Oxides' gaps may be further off.", "relaxation_energies": "Missed. 20 were too large by 0.17 eV on average (53% of the measured mean), as an offset and not a factor, and the other hybrids' were larger still. In GaN about 0.07 eV of that comes from how the measured ones are defined. Changes within a host were good to 28%, and those over 0.1 eV had the right sign in 96% of pairs. Ten phonon energies were 37% too low, largely as they leave out the ions beyond the cell.", "light": "Missed. All 16 energies were too low, by 0.45 eV on average (17%; DD-r²SCAN's missed by 12% and HISS's by 11%) and by up to 1.3 in ZnO, though changes over 0.2 eV within a host all had the right sign. Ten widths in GaN were within 11% on average, but their order was unreliable.", "cross_sections": "Missed badly. 30 of 44 got a value. The 16 that release under three times their relaxation energy were off by a median factor of 10, and by up to 10⁵. The other 14 were off by a median factor of about 6,000, and by up to 10¹⁰ or more, nearly all too low, as were all 7 at attractive centres.", "barriers": "Missed. The cross-sections' own had a value for only 11, which missed by 0.02 eV on average, or as much as their size. Of the 16 classical barriers on the curves, 8 were under 0.1 eV, and the rest were 0.12 to 2.3 eV. So a high barrier or a small cross-section here doesn't show that the real capture is slow."}, "known_error": "A random sample, of 69 levels of 25 defects, was repeated in HSE06 in a cell about twice as large, at one k-point. In gaps over 2 eV the levels moved by 0.3% of the gap on average, the relaxation energies by 1.5% of their mean and the barriers by 5% of theirs. In narrower gaps those were 1.3%, 7% and 27%, the last mostly in a few cases. Cross-sections typically moved under twofold, but at worst by over 10⁵ (in Ge). By the later, fuller set of those repeats, about one in nine distances between the minima, and one in seven Huang–Rhys factors, moved by 10% or more. Searching 26 crossings in all coordinates changed their barriers by about 20% of their mean, and lowered 5 by over 0.1 eV. In a small cell, VASP's HSE06 repeated 172 sums of the two relaxation energies to 0.3% of their mean in the wider gaps, and to 0.5% in the narrower. In one more it ended in another electronic state, and was 55% higher. A barrier that rests on an extended curve is rough. Searching 47 defects again, with three times the random moves, found a state that was over 0.1 eV lower at 5 of their 154 stable charges (3%), all in oxides.", "definitions": "Q is the mass-weighted distance along the straight line from the higher charge's minimum (x = 0) to the lower's (x = 1). A charge's relaxation energy is its energy at the other's structure above its own minimum. Its phonon energy is from the cell's curvature along Q about that minimum, and its Huang–Rhys factor counts the phonons in its relaxation. A barrier on the curves is the least classical energy at which the two states meet, with the carrier at its band's edge. Tunnelling or a crossing off the line can make a real activation energy far lower, and a repulsive centre's field adds to it. Marcus's is (released − λ)²/4λ, for the mean relaxation energy λ, where the two are within twofold. A capture is inverted if it releases more than the final charge's relaxation energy. Light's energies are vertical ones, between the level and that band's edge. They're given where they lie in the gap and both charges keep the carrier on the defect, and don't show that it glows. A width is at half height, for a Gaussian. It takes one vibration along the line for all those in the cell, and so is narrower than they would give wherever soft and stiff ones both take part. A cross-section is for direct capture by many phonons alone, into one final structure, and is the coefficient over √(3kT/m), with the density-of-states mass. It leaves out capture through excited or hydrogen-like states, other vibrations, Auger capture and light, so a real one can be far larger. The carrier is taken to be in its band, though many oxides trap holes by themselves. A host's atom between the sites, with an empty site beside it, has sometimes just swung aside by about 1 Å, with its bonds whole. A small v is a vacancy.", "notes_with_values_in_HSE06_unless_they_name_another_method": ["Some of these results are doubtful; see the notes after them."], "band_gap_eV": {"HSE06": 1.51, "DD-r²SCAN": 1.8, "HISS": 1.85, "r²SCAN": 1.17}, "level_above_valence_band_eV": {"HSE06": 0.15, "DD-r²SCAN": 0.22, "HISS": -0.03, "r²SCAN": 0.16}, "distance_between_the_minima_u½Å": {"HSE06": 5.9, "DD-r²SCAN": 5.45, "HISS": 4.57, "r²SCAN": 5.5}, "longest_move_of_an_atom_Å": {"HSE06": 0.16, "DD-r²SCAN": 0.16, "HISS": 0.15, "r²SCAN": 0.15}, "part_of_each_relaxation_energy_from_ions_beyond_the_cell_eV": 0.04, "states": [{"charge": 1, "net_spin_μB": 3, "structure_in_HSE06": "One Ru lies on a 4-fold site of Cd, with 4 Te at 2.64 to 2.66 Å.", "relaxation_is_a_rough_one_from_an_extended_curve_in": "HSE06, DD-r²SCAN, HISS and r²SCAN", "relaxation_energy_eV": {"HSE06": 0.22, "DD-r²SCAN": 0.19, "HISS": 0.15, "r²SCAN": 0.17}, "phonon_energy_meV": {"HSE06": 7, "DD-r²SCAN": 7, "HISS": 7, "r²SCAN": 6}, "Huang_Rhys_factor": {"HSE06": 27.0, "DD-r²SCAN": 23.0, "HISS": 18.0, "r²SCAN": 23.0}}, {"charge": 0, "net_spin_μB": 4, "structure_in_HSE06": "One Ru lies on a 4-fold site of Cd, with 4 Te at 2.73 Å.", "relaxation_energy_eV": {"HSE06": 0.3, "DD-r²SCAN": 0.28, "HISS": 0.26, "r²SCAN": 0.23}, "phonon_energy_meV": {"HSE06": 8, "DD-r²SCAN": 8, "HISS": 9, "r²SCAN": 7}, "Huang_Rhys_factor": {"HSE06": 35.0, "DD-r²SCAN": 31.0, "HISS": 25.0, "r²SCAN": 28.0}}], "electron_capture": {"reaction": "Ru_Cd(+1) + e⁻ → Ru_Cd(0)", "centre": "attractive", "energy_released_eV": {"HSE06": 1.36, "DD-r²SCAN": 1.58, "HISS": 1.87, "r²SCAN": 1.02}, "barrier_on_the_curves_eV": {"HSE06": 0.83, "DD-r²SCAN": 1.21, "HISS": 1.54, "r²SCAN": 0.56}, "Marcus's_barrier_eV": {"HSE06": 1.17, "DD-r²SCAN": 1.93, "HISS": "over 2.5", "r²SCAN": 0.81}, "emitted_light_eV": {"HSE06": 1.06, "DD-r²SCAN": 1.3, "HISS": 1.61, "r²SCAN": 0.78}, "its_width_at_0_K_eV": {"HSE06": 0.13, "DD-r²SCAN": 0.13, "HISS": 0.14, "r²SCAN": 0.12}, "doubts_on_the_cross_section": "In HSE06 the capture releases over three times its relaxation energy, where one vibration gives far too little, and other routes usually take over. The coupling along the line is very weak, as it is where symmetry forbids it, so other vibrations, or a band just past the edge, may carry the capture. An attractive centre often captures much faster through its hydrogen-like states.", "direct_multiphonon_cross_section_at_300_K_cm²": {"HSE06": "under 1e-24", "DD-r²SCAN": "under 1e-24", "HISS": "under 1e-24", "r²SCAN": "under 1e-24"}, "in_HSE06": {"coupling_eV_per_u½Å": 0.0001, "coupling_taken_at": "Ru_Cd(+1)", "Sommerfeld_factor_at_300_K": 4.8}}, "hole_capture": {"reaction": "Ru_Cd(0) + h⁺ → Ru_Cd(+1)", "centre": "neutral", "energy_released_eV": {"HSE06": 0.15, "DD-r²SCAN": 0.22, "HISS": -0.03, "r²SCAN": 0.16}, "barrier_rests_on_an_extended_curve_in": "HSE06, DD-r²SCAN, HISS and r²SCAN", "barrier_on_the_curves_eV": {"HSE06": 0.01, "DD-r²SCAN": 0.0, "HISS": 0.06, "r²SCAN": 0.0}, "Marcus's_barrier_eV": {"HSE06": 0.01, "DD-r²SCAN": 0.0, "HISS": 0.06, "r²SCAN": 0.0}, "absorbed_light_that_frees_the_carrier_eV": {"HSE06": 0.45, "DD-r²SCAN": 0.5, "HISS": 0.23, "r²SCAN": 0.39}, "doubts_on_the_cross_section": "A value over 5.4e-14 cm² passes what s-wave scattering allows at 300 K, so it only shows that the capture is very fast.", "direct_multiphonon_cross_section_at_300_K_cm²": {"HSE06": 5.3e-14, "DD-r²SCAN": 9.6e-14, "HISS": 2.4e-15, "r²SCAN": 8.3e-14}, "its_range_among_the_hybrids_in_decades": 1.6, "in_HSE06": {"coupling_eV_per_u½Å": 0.011, "coupling_taken_at": "Ru_Cd(+1)", "Sommerfeld_factor_at_300_K": 1.0, "coefficient_at_300_K_cm³_per_s": 7e-07, "cross_section_cm²": {"150 K": 8.2e-14, "450 K": 3.9e-14}, "its_activation_energy_near_300_K_eV": -0.02}}, "agreement_between_methods": {"the_level_lies": {"in the gap's lower half": "HSE06, DD-r²SCAN and r²SCAN", "outside the gap": "HISS"}, "the_lower_barrier_on_the_curves_is": {"the hole's": "HSE06, DD-r²SCAN, HISS and r²SCAN"}, "the_electron's_capture_is": {"inverted": "HSE06, DD-r²SCAN, HISS and r²SCAN"}, "the_hole's_capture_is": {"not inverted": "HSE06, HISS and r²SCAN", "inverted": "DD-r²SCAN"}, "range_of_λ_among_the_hybrids_as_percent_of_its_mean": 24}, "atoms_in_HSE06": {"orbital_that_takes_the_carrier": "By Löwdin's projections at x = 0.5 and one k-point, which can make like atoms differ, it has 26% on Ru1 (mostly d), 16% on Te1 (mostly p), 11% on Te2 (mostly p), 11% on Te3 (mostly p) and 8% on Te4 (mostly p), and 7% on the half of the atoms that is furthest from the defect.", "bonds_and_near_distances_that_change_most_Å_from_+1_to_0": ["Te1–Ru1 2.640 → 2.733", "Te2–Ru1 2.649 → 2.733", "Te3–Ru1 2.649 → 2.733", "Cd2–Te1 2.921 → 2.846", "Te4–Ru1 2.658 → 2.733", "Cd1–Te2 2.918 → 2.846"], "columns": "atom | place at x = 0, in Å from the defect's middle | move to x = 1, in Å | moments at x = 0 and 1, in μB | Bader charges likewise", "nearest_atoms": ["Ru1 | 0.00 0.00 0.00 | 0.01 -0.01 0.00 | 2.23 2.97 | 0.34 0.44", "Te1 | 1.57 -1.58 -1.42 | 0.02 0.00 -0.16 | 0.10 0.16 | -0.47 -0.58", "Te2 | -1.56 -1.60 1.42 | -0.02 0.02 0.15 | 0.12 0.16 | -0.49 -0.58", "Te3 | 1.59 1.56 1.42 | 0.00 0.01 0.14 | 0.12 0.16 | -0.49 -0.58", "Te4 | -1.57 1.57 -1.45 | -0.01 -0.01 -0.12 | 0.14 0.16 | -0.51 -0.58", "Cd1 | -3.25 0.01 3.19 | -0.01 -0.02 0.07 | 0.01 0.01 | 0.62 0.62", "Cd2 | 3.25 0.02 -3.20 | 0.01 -0.03 -0.07 | 0.01 0.01 | 0.62 0.62"]}, "curves_in_HSE06": {"columns": "x | Q in u½Å | the cell's energy in eV above its own minimum, of Ru_Cd(+1) | of Ru_Cd(0). Brackets mark a point that the curve leaves out, as one charge's electrons are changing their state there or before it, and a dash one that wasn't obtained.", "points": ["-3.27 | -19.30 | 2.600 | (4.280)", "-2.43 | -14.31 | 1.405 | 2.921", "-1.62 | -9.56 | 0.611 | 1.733", "-0.83 | -4.92 | 0.156 | 0.873", "0.00 | 0.00 | 0.000 | 0.260", "0.25 | 1.48 | 0.013 | 0.146", "0.50 | 2.95 | 0.049 | 0.065", "0.75 | 4.43 | 0.103 | 0.016", "1.00 | 5.90 | (0.163) | 0.000", "1.74 | 10.24 | (0.366) | 0.138", "2.53 | 14.96 | – | 0.574", "3.40 | 20.04 | – | 1.408", "4.25 | 25.10 | – | 2.597"]}, "repeats": {"HSE06_in_64_sites_at_one_k_point": {"note": "A relaxation energy is a rough one, from an extended curve.", "level_above_valence_band_eV": 0.17, "distance_u½Å": 4.23, "relaxation_energies_eV": [0.2, 0.27], "barriers_eV": {"electron": 0.89, "hole": 0.0}}, "HSE06_in_304_sites_at_one_k_point": {"note": "A relaxation energy is a rough one, from an extended curve.", "level_above_valence_band_eV": 0.15, "distance_u½Å": 6.46, "relaxation_energies_eV": [0.22, 0.31], "barriers_eV": {"electron": 0.81, "hole": 0.01}, "cross_sections_at_300_K_cm²": {"electron": "under 1e-24", "hole": 5e-14}}}, "host_crystal": {"primitive_cell_Å": ["3.2787 -3.2787 0.0000", "-3.2787 0.0000 -3.2787", "3.2787 3.2787 0.0000"], "supercell_matrix": [[-3, -6, -3], [-3, 0, 3], [-3, 0, -3]], "nearest_image_Å": 19.7, "means_over_directions_in_r²SCAN": {"optical_permittivity": 7.52, "static_permittivity": 10.7, "mean_longitudinal_optical_phonon_meV": 20}, "masses_of_one_band_and_valley_in_HSE06": {"electron": {"density_of_states": 0.097, "harmonic_mean": 0.097}, "hole": {"density_of_states": 0.79, "harmonic_mean": 0.22}}}, "notes_on_the_results": {"notes_with_values_in_HSE06_unless_they_name_another_method": ["This Ru_Cd(+1) lies 0.27 eV above the lowest that was found at that charge, which has a net spin of 1 μB against this one's 3. The level between the two charges' lowest states is at 0.42 eV from the valence band's edge.", "At its own structure Ru_Cd(+1) has a lower electronic state than the one whose values are given: by 0.12 eV in HSE06 (net spin 1 μB), 0.08 eV in DD-r²SCAN (net spin 1 μB), 0.03 eV in HISS (net spin 5 μB) and 0.19 eV in r²SCAN (net spin 1 μB).", "At the other charge's structure Ru_Cd(0) has a lower electronic state than the one whose values are given: by 0.07 eV in r²SCAN (net spin 2 μB).", "One carrier changes the net spin by only 1 μB, so no single capture joins the two charges' lowest states.", "In HISS the level lies outside the gap, so one of the two charges would give up its carrier to a band."]}, "run_times": ["HSE06 relaxation and search for lower electronic states in our DFT code, 4 runs (216 atoms): 145 to 211 s each on one H100.", "HSE06 in our DFT code: both charges' relaxations, the points of both curves, and the searches for lower electronic states, 3 runs (64 to 304 atoms): 212 to 2,526 s each on one H100.", "HSE06 relaxation of the perfect supercell, and band edges in the primitive cell, in our DFT code, 3 runs (64 to 304 atoms): 21 to 24 s each on one H100.", "HSE06 electron–phonon couplings with the band edges in our DFT code, 2 runs (216 to 304 atoms): 779 to 1,723 s each on one H100.", "DD-r²SCAN in our DFT code: both charges' relaxations, the points of both curves, and the searches for lower electronic states (216 atoms): 3,442 s on one H100.", "DD-r²SCAN relaxation of the perfect supercell, and band edges in the primitive cell, in our DFT code (216 atoms): 25 s on one H100.", "HISS in our DFT code: both charges' relaxations, the points of both curves, and the searches for lower electronic states (216 atoms): 1,451 s on one H100.", "HISS relaxation of the perfect supercell, and band edges in the primitive cell, in our DFT code (216 atoms): 56 s on one H100.", "r²SCAN in our DFT code: both charges' relaxations, the points of both curves, and the searches for lower electronic states (216 atoms): 16,434 s on 32 vCPUs (Intel Xeon).", "r²SCAN relaxation of the perfect supercell, and band edges in the primitive cell, in our DFT code (216 atoms): 107 s on 32 vCPUs (Intel Xeon)."]}